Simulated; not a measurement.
{"formula": "TiVMoZn", "space_group": "P4mm", "property": "magnetic moments under pressure", "method": {"name": "r²SCAN, from cells of slightly less and more volume with the shape and atoms relaxed, at 0 K", "program": "dft", "known_error": "In our tests of r²SCAN on three strongly magnetic metals, the net moment's fall with pressure was within 12% of the measured one in two of them, but three times too small in YFe₂, and in 29 crystals whose d ln m/d ln V was 1 or more, another meta-GGA found no magnetic order in half, and typically differed by a factor of two in the rest."}, "notes": ["The remaining notes are on the crystal's structure and ground state.", "r²SCAN can give a metal moments that are too large, or that the real one lacks, and can choose the wrong order."], "structure": {"cell": {"a": 3.163, "c": 5.931}, "sites": [["Ti", "1a", 0, 0, 0], ["V", "1a", 0, 0, 0.4836], ["Mo", "1b", 0.5, 0.5, 0.2556], ["Zn", "1b", 0.5, 0.5, 0.7363]], "relaxed_in": "r²SCAN", "starting_structure": "a calculated one from the Alexandria database"}, "values": {"log_moment_slope_with_log_volume": 5.88, "hydrostatic_bulk_modulus_GPa": 152}, "ground_state": {"method": "r²SCAN", "program": "dft", "energy_above_hull_meV_per_atom": 55, "magnetic_order": "antiferromagnetic"}, "notes_on_the_results": {"notes": ["With 2% less and more volume (steps of 0.02 in ln V), and the shape and atoms relaxed, in the same magnetic order, the pressure changes by +3.18 and −2.90 GPa, which is a bulk modulus of 152 GPa. Each 1% of volume changes a by 0.28% and c by 0.44%.", "The integral of the spin density's size, which is 0.33 μB per atom, changes by −11.76% when squeezed and by +11.76% when stretched, so d ln m/d ln V is 5.88."]}, "run_times": {"this_property": ["r²SCAN relaxation in a fixed cell, 5 runs (8 atoms, 864 k-points, spin-polarised): from 49 s (2 steps) to 85 s (3 steps) on 16 vCPUs (Intel Xeon), summing to 5.5 min."]}}